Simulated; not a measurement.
{"formula": "C9H12BrN3O4S", "space_group": "P-1", "property": "effective masses", "method": {"name": "r²SCAN+rVV10 without spin–orbit coupling or phonons, as the bare bands' conductivity masses, averaged over each edge's carriers at 300 K", "program": "The DFT code and BoltzTraP2 26.3.1"}, "notes": ["A carrier's mass is the harmonic mean over directions.", "The distance to the next band is the least at one k-point, among the states within 0.1 eV of the edge.", "A density-of-states mass gives the effective density of states at 300 K, and can lie under the conductivity mass where a band isn't parabolic.", "Values are capped at 50 mₑ. A heavier mass is only rough, and the interpolation's noise can make it far too light.", "Coordinates of k are in the reciprocal axes of the conventional cell.", "The remaining notes are on the crystal's structure and ground state.", "In a crystal of molecules, the gap in r²SCAN+rVV10 was typically 35 to 45% narrower than by G₀W₀ in our tests."], "caution": "Some of these results are doubtful; see the notes after them.", "structure": {"cell": {"a": 6.293, "b": 9.404, "c": 10.718, "alpha": 91.22, "beta": 102.76, "gamma": 107.41}, "sites": [["C", "2i", 0.0429, 0.1571, 0.4104], ["C", "2i", 0.1039, 0.6565, 0.6308], ["C", "2i", 0.1614, 0.9625, 0.9052], ["C", "2i", 0.1769, 0.7316, 0.5312], ["C", "2i", 0.2304, 0.3367, 0.8343], ["C", "2i", 0.2634, 0.7365, 0.964], ["C", "2i", 0.3303, 0.693, 0.4667], ["C", "2i", 0.4295, 0.7558, 0.3736], ["C", "2i", 0.4225, 0.316, 0.6755], ["H", "2i", 0.0177, 1.0044, 0.8701], ["H", "2i", 0.0691, 0.3289, 0.7667], ["H", "2i", 0.1403, 0.082, 0.4013], ["H", "2i", 0.1395, 0.5614, 0.6744], ["H", "2i", 0.1921, 0.622, 0.9855], ["H", "2i", 0.1969, 0.2814, 0.9193], ["H", "2i", 0.2554, 1.0193, 1.0001], ["H", "2i", 0.2752, 0.9859, 0.8392], ["H", "2i", 0.3333, 0.4538, 0.8602], ["H", "2i", 0.3673, 0.7409, 0.8935], ["H", "2i", 0.3704, 0.8021, 0.0528], ["H", "2i", 0.3766, 0.5951, 0.499], ["O", "2i", 0.1744, 0.4505, 0.1741], ["O", "2i", 0.3118, 0.2281, 0.2137], ["O", "2i", 0.3568, 0.2585, 0.7791], ["O", "2i", 0.3683, 0.4202, 0.6284], ["N", "2i", 0.0385, 0.2732, 0.3328], ["N", "2i", 0.0782, 0.8017, 0.919], ["N", "2i", 0.0817, 0.8465, 0.5072], ["S", "2i", 0.1341, 0.2965, 0.1956], ["Br", "2i", 0.3875, 0.9306, 0.3012]], "relaxed_in": "r²SCAN+rVV10", "starting_structure": "a measured one from the Crystallography Open Database"}, "values": {"electron_mass_mₑ": 18, "electron_masses_by_direction_mₑ": {"along [110]": 6.4, "at 22° from [1−10]": "over 50", "at 3° from the normal to the ab plane": "over 50"}, "electron_density_of_states_mass_mₑ": 13, "effective_density_of_conduction_states_at_300_K_per_cm3": 1.2e+21, "conduction_bottom_at": "zone-boundary point k = (0.5, 0, 0)", "distance_to_the_next_conduction_band_eV": 0.1, "hole_mass_mₑ": 4.0, "hole_masses_by_direction_mₑ": {"along a": 1.4, "at 6° from the normal to the ac plane": 19, "normal to the ab plane": "over 50"}, "hole_density_of_states_mass_mₑ": 5.4, "effective_density_of_valence_states_at_300_K_per_cm3": 3.1e+20, "valence_top_at": "Γ", "distance_to_the_next_valence_band_eV": 0.05}, "ground_state": {"method": "r²SCAN+rVV10", "program": "dft", "energy_above_hull_meV_per_atom": 321, "magnetic_order": "none"}, "notes_on_the_results": {"notes": ["Electrons, whose edge lies at the zone-boundary point k = (0.5, 0, 0): 6.37 mₑ along [110], 120 at 22° from [1−10] and 1100 at 3° from the normal to the ab plane, with a harmonic mean of 18.0. Their density-of-states mass, with all bands and valleys, is 12.9 mₑ. At the edge's own wavevector, the next band lies 0.23 eV higher. Among the states within 0.1 eV of the edge, that vertical distance falls to about 0.10 eV.", "Holes, whose edge lies at Γ: 1.44 mₑ along a, 19.4 at 6° from the normal to the ac plane and 210 normal to the ab plane, with a harmonic mean of 4.00. Their density-of-states mass, with all bands and valleys, is 5.35 mₑ. At the edge's own wavevector, the next band lies 0.11 eV lower. Among the states within 0.1 eV of the edge, that vertical distance falls to about 0.05 eV.", "HSE06 puts the conduction bottom at zone-boundary point k = (0.5, 0, −0.5), so the electrons' masses may differ from these.", "The remaining notes are on the crystal's structure and ground state.", "Its volume ends 7% smaller than in the measured structure from which it began. The calculation leaves out thermal and zero-point expansion."], "on_the_method": {"known_error": "We have no test on crystals of molecules or on bands as narrow as its electrons' and holes', whose masses depend strongly on the functional, and whose real carriers often hop as small polarons."}}, "run_times": {"this_property": ["r²SCAN+rVV10 single point with band energies, 4 runs (60 atoms, 18 k-points): from 18 s (bands at 58 k-points) to 64 s (bands at 303 k-points) on 16 vCPUs, summing to 2.9 min.", "BoltzTraP2, band interpolation and Boltzmann transport (60 atoms, 4 bands, 321 irreducible k-points): 2 s on 4 vCPUs (Intel Xeon).", "Together these used 46 vCPU-minutes."]}}